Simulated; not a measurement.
{"step": "SiH3Cl* → SiH2Cl* + H*", "covered_by": "CH3O*, 12 in the cell, or 7.8 a nm²", "face": "NbSi₂(10-12)", "about": "Part of a network of reactions for the thermal atomic layer deposition of NbSi2 on itself. The slab was cut from the crystal at rev-vdW-DF2's lattice (a = 4.810, c = 6.607 Å), and is 7.6 Å thick, with its lowest 52% of atoms held and Si outermost. In rev-vdW-DF2 it had the lowest surface energy, by only 1 to 3%, of 24 endings of 6 low-index faces that aren't polar, each in its smallest cell, at chemical potentials midway between those of the film's equilibria with its two neighbouring solids. In rev-vdW-DF2's tests of this slab with Cl, CO and an adatom, a finer k-mesh than the energies' moved an energy of adsorption by up to 0.006 eV (0.5%), a wider cell (where the site was the same) by 0.01 eV (1.0%), and more held layers by 0.03 eV (2.5%), where the percentages are of those energies' mean size.", "method": "Plane-wave PAW DFT in our DFT code. rev-vdW-DF2 made the structures and vibrations, from starts that learned potentials proposed, and r²SCAN+rVV10, optB88-vdW and RPBE are single points on those structures. optB88-vdW is close kin to rev-vdW-DF2, so their agreement shows little. RPBE has no dispersion, so it binds large fragments too weakly, to the slab and to each other. A star marks what is adsorbed. Energies are electronic, with no zero-point energy unless they say so. PET-MAD ran with D3 dispersion. The slab is Nb27Si60, with its lowest 45 atoms held, in a cell of 1.53 nm² by 25 Å, with a dipole correction. Its k-mesh is 2×2 shifted for structures and 3×3 shifted for energies, which are extrapolated from a Gaussian smearing of 0.2 eV. Each energy had a search for lower electronic states. rev-vdW-DF2's also tested for a magnet, and the other methods have spin only where it found one. In a bond or a structure the slab's atoms are marked (s) and the layer's (l), and z is from the slab's highest atom under the layer alone. Atoms count as bonded within 1.22 times the sum of their covalent radii plus 0.1 Å, and hollows of different stacking aren't told apart. Wavenumbers are with the slab held still, so by the reduced mass the stretch of a bond to one of its atoms is too low, by up to about half where that atom is much the lighter. The layer is held still too, so the stretch of a heavy atom's bond to one of its light atoms can be several times too low. The layer's copies are spectators, and whatever the equation names is added to them. Every structure has that same count, which stay whole on the slab but are arranged anew, and its energy is taken against the layer alone, as its own search arranged it, which needn't be the lowest way. What is added can squeeze the spectators into the rest of a small cell, which can cost more than on a wide face at this coverage. Only a metal atom that is added, bare or in a complex, may bond to spectators, and not if one of its ligands is their like. Any other bond to one counts as another species, and so as another step. Whether such a layer would form, or last at a process's temperature, isn't tested here. Each reactant and product is at its lowest found, in a cell of its own with the whole layer. But SiH3Cl* was sought by landing the free molecule, so a lower form may lie behind a barrier. A path may pass through such a form, and the values still count from the given one.", "the_layer_alone_in_rev-vdW-DF2": {"copies_by_their_bonds": {"O to 1 Nb and 1 Si": 9, "O to 1 Si": 3}, "it_rebuilds_the_face": "It moves atoms of the slab by up to about 1.1 Å."}, "search": "The learned potential PET-MAD began 18 scans and 40 guesses with the bonds half made, tried tops in 64 further arrangements of the spectators, and refined the lowest. DFT tried 4 of its lowest paths, and a lower one may exist. Moves between sites, of the spectators too, are taken to be faster than the step.", "known_errors": ["Against 15 barriers of small molecules on Ru, Rh, Ir and NiAl, derived from measurements (three are those of functionals that match molecular beams, one of them RPBE), the mean absolute error was 0.41 eV (46% of the mean size) in rev-vdW-DF2, 0.50 (55%) in r²SCAN+rVV10, 0.35 (39%) in optB88-vdW and 0.16 (18%) in RPBE. On average rev-vdW-DF2 put the 7 from the gas 0.56 eV (77%) too low, the 5 splittings on the surface 0.29 eV (31%) too low and the 3 recombinations 0.28 eV (22%) too high. In rev-vdW-DF2, 29 differences between them of over 0.2 eV (0.87 on average) were 58% off, and 86% had the right sign. So rev-vdW-DF2 missed our pass mark (0.2 eV and 25%, with differences under 50% off and 85% right in sign). RPBE met it. Trends between faces are barely tested. No measured case had a halogen, a precursor or a large ligand, or was on Mo or a silicide.", "That check is of clean faces. Among spectators only two values were checked, water's binding among O on Ru and CO's barrier to burning among O on Rh (with 0.44 of a layer, against the measured 0.5), and the mean absolute error was 0.18 eV (20% of the mean size) in rev-vdW-DF2, 0.33 (37%) in r²SCAN+rVV10, 0.18 (21%) in optB88-vdW and 0.27 (30%) in RPBE. These are too few for a pass.", "A lower arrangement may exist. A fragment that is no step's reactant has seldom had such a start.", "Of 161 random states and tops on covered faces, a search twice as long from another seed found one lower by over 0.1 eV for 29 (18%), by 1.12 eV at most, and only a higher one for 25. It found one for 1 of the 2 that had none.", "In 14 random cases with no spin in the narrower cells, VASP's r²SCAN+rVV10 gave the saddles' heights over their two ends within 0.008 eV of this program's on average (1.0% of their mean size), and 0.04 eV at worst."], "outcome": "On the lowest proposed path DFT found no saddle, and its start relaxed straight to the products. The top is no stationary point: DFT relaxed it with its reacting coordinates held where PET-MAD's path was highest, and with springs on any other bond within the adsorbate that was about to part.", "top_above_the_reactants_eV": {"covered": {"rev-vdW-DF2": 0.81, "r²SCAN+rVV10": 0.89, "optB88-vdW": 0.96, "RPBE": 1.82, "range": "1.01 eV, 90% of their mean size (0.15 eV without RPBE)"}, "clean": {"rev-vdW-DF2": 0.02, "r²SCAN+rVV10": 0.03, "optB88-vdW": 0.03, "RPBE": 0.02}}, "top_above_the_free_molecule_eV": {"covered": {"rev-vdW-DF2": 0.57, "r²SCAN+rVV10": 0.64, "optB88-vdW": 0.63, "RPBE": 1.94, "range": "1.37 eV, 145% of their mean size (0.07 eV without RPBE)", "signs": "agree"}, "clean": {"rev-vdW-DF2": -0.98, "r²SCAN+rVV10": -1.01, "optB88-vdW": -0.81, "RPBE": -0.19}}, "top_above_the_products_eV": {"covered": {"rev-vdW-DF2": 0.8, "r²SCAN+rVV10": 0.96, "optB88-vdW": 0.72, "RPBE": 0.8, "range": "0.24 eV, 29% of their mean size (0.24 eV without RPBE)"}, "clean": {"rev-vdW-DF2": 0.5, "r²SCAN+rVV10": 0.59, "optB88-vdW": 0.43, "RPBE": 0.47}}, "reaction_energy_eV": {"covered": {"rev-vdW-DF2": 0.01, "r²SCAN+rVV10": -0.07, "optB88-vdW": 0.25, "RPBE": 1.02, "range": "1.09 eV, 323% of their mean size (0.32 eV without RPBE)", "signs": "differ"}, "clean": {"rev-vdW-DF2": -0.48, "r²SCAN+rVV10": -0.57, "optB88-vdW": -0.39, "RPBE": -0.44}}, "rates": {"about": "By transition-state theory, at kT/h over the highest in free energy of the top and the two sides, with no tunnelling, diffusion or count of equivalent paths. Where two fragments meet, a constant is per site, and is to be multiplied by both coverages. The adsorbate's atoms vibrate harmonically on a rigid slab, with imaginary modes and those under 50 cm⁻¹ raised to that, which understates the entropy of what is loosely bound. They leave out the layer's own vibrations and the entropy of its arrangements.", "°C": [200, 300, 400], "forward": {"rev-vdW-DF2_zero_point_change_to_the_top_eV": -0.05, "rev-vdW-DF2_prefactor_over_the_top_at_300_°C_per_s": "1.8e+10", "log10_rate_constant_per_s": {"rev-vdW-DF2": [2.2, 3.6, 4.5], "r²SCAN+rVV10": [1.3, 2.9, 3.9], "optB88-vdW": [0.5, 2.2, 3.4], "RPBE": [-8.6, -5.4, -3.1], "range": [10.8, 9.0, 7.6], "range_without_RPBE": [1.7, 1.4, 1.1]}}, "backward": {"rev-vdW-DF2_zero_point_change_to_the_top_eV": -0.03, "rev-vdW-DF2_prefactor_over_the_top_at_300_°C_per_s": "6.8e+12", "log10_rate_constant_per_s": {"rev-vdW-DF2": [4.6, 6.0, 7.1], "r²SCAN+rVV10": [2.9, 4.7, 5.9], "optB88-vdW": [5.4, 6.7, 7.7], "RPBE": [4.5, 6.0, 7.0], "range": [2.5, 2.0, 1.8], "range_without_RPBE": [2.5, 2.0, 1.8]}}, "from_the_gas": {"about": "Of an ideal gas that is trapped at every collision, and then either leaves or takes this step, on 15 sites a nm². It assumes a free way to where the path begins, which may be a ready hole in the layer, so the real chance may be orders of magnitude lower.", "collisions_per_site_and_s_at_10_Pa": [9900.0, 9000.0, 8300.0], "log10_chance_per_collision_if_the_way_in_is_free": {"rev-vdW-DF2": [-10.7, -9.5, -8.7], "r²SCAN+rVV10": [-11.4, -10.1, -9.2], "optB88-vdW": [-11.3, -10.0, -9.1], "RPBE": [-25.3, -21.6, -18.9], "range": [14.6, 12.1, 10.2], "range_without_RPBE": [0.7, 0.6, 0.5]}}}, "in_rev-vdW-DF2": {"apart": {"SiH3Cl*": "it lies clear of the slab", "H*": "H to 1 Nb and 1 Si", "SiH2Cl*": "Si to 2 Nb and 1 Si; H to 1 Nb"}, "along_the_path": {"top": {"eV_against_the_top_on_the_structures_mesh": 0.0, "parting_Si1–H2_Å": 2.0, "bonded": "Si to 2 Nb and 1 Si; H to 1 Nb (×2)"}, "after": {"eV_against_the_top_on_the_structures_mesh": -0.1, "parting_Si1–H2_Å": 2.61, "bonded": "Si to 2 Nb and 1 Si; H to 1 Nb and 1 Si; H to 1 Nb"}}, "at_the_top": {"bonds_to_the_slab_Å": {"Si1–Nb(s)": [2.5, 2.93], "Si1–Si(s)": [2.61], "H2–Nb(s)": [1.83], "H3–Nb(s)": [1.96]}, "own_bonds_Å": {"Si1–H3": 1.61, "Si1–H4": 1.49, "Si1–Cl5": 2.16}, "bader_charge_e": -0.73, "bader_charges_e": {"Si1": 1.61, "H2": -0.36, "H3": -0.6, "H4": -0.65, "Cl5": -0.73}, "work_function_eV": {"the_layer_alone": 2.75, "with_it": 3.29}, "wavenumbers_cm-1": "83 117 128 165 248 294 424 514 581 778 876 1287 1559 1663 2142", "to_the_nearest_spectators_Å": ["H4–H(l) 1.86", "Cl5–H(l) 2.61", "Cl5–H(l) 2.62"], "structure_Å": "Si1 0.00 0.00 0.60; H2 -0.53 1.81 -0.08; H3 0.43 -1.55 0.50; H4 0.99 0.34 1.67; Cl5 -1.59 -0.16 2.06; Nb(s) -0.11 1.02 -1.67; Nb(s) 1.31 -1.89 -1.22; Si(s) 2.23 0.45 -0.67; H(l) 2.19 1.62 2.28; H(l) 0.01 -2.16 2.59; H(l) -3.21 -2.20 1.77"}}, "notes": ["SiH3Cl* is bound differently on the clean face (Si to 2 Nb and 1 Si; H to 1 Nb (×2)), so the two faces' values are of unlike states.", "In RPBE the reactant lies above the free molecule at this structure, so barriers and rates from that state mean little there."], "doubts": ["Some of these results are doubtful; see the notes after them."], "notes_on_the_results": {"doubts": ["SiH3Cl*, with the layer, moves an atom of the slab by about 1.07 Å, so it doesn't simply lie on the face as that was cut.", "In rev-vdW-DF2 2 of 5 starts of SiH3Cl* didn't stay as they were. The lowest of those became SiH2Cl* + H*, 0.66 eV above the given state, which may be short-lived.", "On PET-MAD 14 of 112 starts of SiH3Cl* broke up, so it may split where it reaches the slab, as most of those starts put it in a ready hole in the layer. Its state is only the lowest that stayed whole.", "In rev-vdW-DF2 1 of 4 starts of SiH3Cl* on the clean face didn't stay as they were. The lowest of those became SiH2Cl* + H*, 0.10 eV above the given state, which may be short-lived.", "H*, with the layer, moves an atom of the slab by about 1.09 Å, so it doesn't simply lie on the face as that was cut.", "SiH2Cl*, with the layer, moves an atom of the slab by about 1.05 Å, so it doesn't simply lie on the face as that was cut.", "The top, with the layer, moves an atom of the slab by about 1.1 Å, so it doesn't simply lie on the face as that was cut."]}, "run_times": ["a search for a fragment's layers with the learned potential PET-MAD (197 atoms): 9,747 s on 16 vCPUs (AMD EPYC).", "anneals by molecular dynamics, and relaxations with a learned potential, and not DFT (147 atoms): 68 s on one shared H100.", "relaxations with a learned potential, and not DFT (147 atoms): 2 s on one shared H100.", "rev-vdW-DF2 relaxation of a slab in our DFT code, 5 runs (147 atoms): 166 to 506 s each on 16 vCPUs (AMD EPYC, Intel Xeon).", "rev-vdW-DF2 single point on a slab in our DFT code, with a search for lower electronic states, 3 runs (147 to 152 atoms): 52 to 472 s each on 16 vCPUs (AMD EPYC).", "a search for a fragment's poses with the learned potential PET-MAD (92 atoms): 336 s on 16 vCPUs (AMD EPYC).", "a search for a step's saddles with the learned potential PET-MAD, 2 runs (92 to 152 atoms): 641 to 1,613 s each on 16 vCPUs (AMD EPYC).", "a search for a fragment's poses among spectators with the learned potential PET-MAD (152 atoms): 2,838 s on 16 vCPUs (Intel Xeon).", "rev-vdW-DF2 search for a saddle and its ends in our DFT code, with the learned potential PET-MAD choosing the steps (152 atoms): 1,137 s on 16 vCPUs (AMD EPYC).", "r²SCAN+rVV10 single point on a slab in our DFT code, with a search for lower electronic states, 2 runs (147 to 152 atoms): 290 to 360 s each on 16 vCPUs (AMD EPYC, Intel Xeon).", "optB88-vdW single point on a slab in our DFT code, with a search for lower electronic states, 2 runs (147 to 152 atoms): 86 to 295 s each on 16 vCPUs (AMD EPYC, Intel Xeon).", "RPBE single point on a slab in our DFT code, with a search for lower electronic states, 2 runs (147 to 152 atoms): 70 to 133 s each on 16 vCPUs (AMD EPYC, Intel Xeon).", "rev-vdW-DF2 force constants of an adsorbate by finite differences in our DFT code (152 atoms): 438 s on 16 vCPUs (AMD EPYC)."]}